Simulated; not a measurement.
{"material": "amorphous SiO₂/largely crystalline HfO₂ with an oxide layer of 50% Ho and 50% W", "family": "dipole layers between amorphous silica and largely crystalline hafnia", "design": {"dopant": "W", "codopant": "Ho", "share": 50}, "added_cations_1e14_per_cm2": {"Ho": 3.63, "W": 3.63}, "method": "Learned potentials made this structure. NEP89 quenched the two films, and PET-MAD relaxed them, and then, with every mass set to 25 u, melted the middle of the stack at 5000 K, held it at 3200 K for 4.5 ps, cooled it to 1400 K in 9 ps and then to 100 K, and relaxed it. r²SCAN in our DFT code at 500 eV (PAW, Γ point, dipole correction) then relaxed it for up to 12 steps, towards 0.12 eV/Å. Atoms tagged 0 stayed where the potentials put them, and those tagged 2 moved as one body. The undoped stacks' and crystalline oxides' values were calculated beforehand in our DFT code, with the same PAW files. A threshold shift is the vacuum step of a blank, which is the same stack with a layer of HfO₂, less this stack's. The learned potential is poor for open 4f shells, so it melted Y in place of Ho, and only the DFT relaxation tells the two apart. There Ho is trivalent, with its 4f electrons held in the core, so their levels are left out of the gap.", "check_against_measurements": "This method missed its check: for six elements, differences between mean shifts were 0.32 V off, where 0.25 was allowed and predicting no change gives 0.44. That supports a large change's direction, and not its size. The other quantities are unchecked. No measured shift was compared for Ho. No measured shift was compared for W.", "limits": "There is no silicon channel, gate metal or fixed charge, and the layer was put at the interface by hand. The potentials have no explicit long-range electrostatics. PET-MAD's energies favour large dipoles more than r²SCAN's do, so it probably exaggerates differences between layers. The slab's free faces can set its gap. The melt's height is fixed by an assumed volume for each oxide, which the added thickness mostly repeats.", "note": "This is one small glass. Its step scatters from glass to glass by 0.6 to 1.2 V, depending on the layer, so only the mean of many is a prediction. A state's shares are as our DFT code divides it among the atoms, and another division would give other shares.", "caution": "Some of these results are doubtful; see the notes after them.", "zero_of_the_shifts": "The blank only adds HfO₂ to HfO₂, which should shift nothing, yet its vacuum step lies 0.26 ± 0.05 V from that of the stack with no layer, for an unknown cause. So the zero of these shifts is unsure by about that much, and those from the blank were mostly more negative than the measured ones. This layer's mean shift is negative from the blank and positive from the stack with no layer, so the calculation doesn't show which way it moves a threshold.", "threshold_shift_of_all_cells_V": {"mean": -0.226, "standard_error": 0.082, "cells": 126, "mean_from_the_stack_with_no_layer": 0.037}, "r2SCAN": {"vacuum_step_hafnia_less_silica_eV": -0.411, "slab_gap_eV": 2.73, "highest_filled_state_shares": {"O": 0.93, "Si": 0.0, "Hf": 0.04, "W": 0.0, "Ho": 0.02}, "lowest_empty_state_shares": {"O": 0.39, "Si": 0.01, "Hf": 0.0, "W": 0.59, "Ho": 0.02}, "threshold_shift_V": -1.38, "largest_force_left_eV_per_angstrom": 0.208, "dopants": {"Ho": {"effective_coordination_number": 4.58, "oxygen_bond_angstrom": 2.2, "share_of_its_oxygens_on_Si": 0.42, "share_of_its_oxygens_on_Hf": 0.53}, "W": {"effective_coordination_number": 4.32, "oxygen_bond_angstrom": 1.819, "share_of_its_oxygens_on_Si": 0.22, "share_of_its_oxygens_on_Hf": 0.44}}, "Si_O_Si_bridges": 39, "oxygens_on_one_Si": 18, "O_O_bonds": 0}, "structure_from_the_learned_potentials": {"cell_angstrom": [10.5, 10.5, 30.0], "elements": "O O Si O Si O Si O O O O Si O Si O O Si O O O O O O Si O O O O Si O O O Si Si Si O O Si O O Si O Si O O Si Si O O Si O Si Si O Si Si O O O O O O O O O O O Si O O Si Si Hf O O Hf O Hf Hf O O O O O O Hf O Hf O O O O O Hf Hf O Hf Hf O O Hf Hf O O Hf Hf Hf O O Hf O Hf O O O O O O Hf Hf O O O Hf O Hf O O O O O O O O O O O O Hf O O O Hf Hf O O O O O W Ho O W O O O W O O W O O O Ho O O O O Ho Ho", "tags": "11100011000100101010111111001111011110100100110001010000101110011011010122222211221222221121222212211121121121211122221212121121112111112112112111111111111111111111111111", "positions_angstrom": [[3.417, 2.697, 9.875], [9.439, 6.532, 11.659], [9.76, 7.484, 12.986], [10.055, 2.446, 9.002], [4.059, 4.326, 6.052], [10.076, 6.903, 7.844], [2.196, 6.492, 13.69], [6.321, 0.268, 10.726], [9.13, 8.247, 5.965], [6.52, 6.773, 7.807], [8.006, 0.011, 5.897], [5.158, 9.637, 10.73], [5.602, 4.932, 5.986], [1.937, 6.441, 5.744], [1.122, 7.745, 9.778], [5.473, 0.71, 6.634], [8.091, 4.976, 19.757], [7.048, 4.171, 8.039], [7.137, 5.384, 10.484], [9.766, 10.467, 7.75], [8.878, 0.528, 10.273], [5.621, 8.298, 9.923], [3.925, 10.424, 10.054], [2.944, 1.113, 9.51], [3.854, 5.051, 10.145], [9.66, 9.077, 12.559], [3.003, 5.303, 5.206], [2.064, 6.485, 7.369], [7.572, 1.204, 11.008], [7.412, 2.726, 10.366], [1.423, 4.268, 9.192], [2.777, 5.384, 12.702], [3.913, 1.186, 6.478], [8.544, 6.245, 10.421], [7.56, 4.097, 9.576], [4.882, 9.091, 12.213], [0.874, 7.257, 13.133], [9.46, 9.825, 6.26], [7.806, 1.362, 12.588], [7.665, 1.368, 8.092], [1.809, 9.397, 6.001], [8.179, 7.603, 9.639], [6.841, 5.403, 6.983], [6.835, 9.361, 8.01], [3.353, 7.612, 13.932], [0.104, 3.674, 9.89], [6.793, 7.977, 8.866], [0.389, 10.054, 5.476], [3.007, 0.001, 5.769], [1.396, 4.229, 15.481], [3.948, 2.685, 5.76], [3.08, 4.185, 9.063], [1.074, 7.456, 8.204], [0.328, 6.162, 5.439], [9.141, 1.09, 8.766], [9.542, 6.713, 6.317], [8.69, 1.723, 14.929], [3.537, 4.511, 7.532], [0.658, 4.361, 16.909], [2.785, 3.356, 15.781], [9.227, 4.752, 9.654], [3.166, 1.264, 7.924], [1.465, 8.93, 7.564], [0.176, 3.478, 11.479], [1.484, 0.763, 9.991], [2.218, 7.992, 5.239], [0.059, 1.231, 12.805], [3.663, 9.086, 13.298], [8.254, 5.712, 6.204], [2.424, 2.561, 12.489], [6.946, 0.243, 7.14], [0.854, 2.656, 12.789], [9.814, 8.812, 24.357], [2.81, 2.314, 22.788], [8.059, 4.718, 24.784], [8.063, 0.904, 23.268], [9.808, 2.317, 22.785], [4.561, 0.904, 23.272], [3.745, 3.924, 11.87], [5.008, 2.076, 18.746], [2.811, 7.562, 22.772], [1.062, 9.956, 24.789], [8.158, 6.419, 20.671], [8.065, 9.961, 24.789], [9.812, 5.035, 22.969], [6.313, 8.813, 24.361], [6.311, 10.289, 22.979], [1.064, 6.15, 23.252], [9.656, 4.393, 19.506], [6.473, 4.396, 19.529], [4.559, 9.96, 24.794], [2.645, 0.764, 19.415], [9.817, 7.563, 22.769], [2.813, 3.568, 24.37], [6.312, 3.571, 24.365], [8.06, 2.275, 24.741], [2.926, 2.434, 20.603], [9.81, 3.569, 24.367], [9.814, 10.289, 22.973], [5.658, 6.833, 18.844], [8.123, 0.382, 19.181], [6.81, 3.708, 17.446], [4.564, 2.273, 24.745], [4.492, 6.44, 21.156], [4.564, 5.3, 19.281], [1.062, 0.903, 23.267], [9.873, 2.736, 20.734], [1.058, 6.305, 21.193], [1.062, 7.514, 24.727], [10.032, 7.522, 20.51], [1.062, 4.712, 24.785], [1.018, 4.976, 18.811], [7.436, 4.357, 15.613], [8.749, 10.227, 17.251], [6.312, 5.036, 22.964], [8.065, 7.52, 24.723], [6.307, 2.315, 22.784], [2.814, 5.033, 22.971], [2.762, 7.499, 20.679], [8.063, 6.153, 23.249], [4.03, 8.964, 20.171], [4.564, 4.717, 24.785], [8.0, 1.191, 21.08], [2.812, 8.811, 24.359], [0.994, 1.231, 21.246], [0.827, 10.464, 19.685], [1.058, 2.27, 24.742], [1.245, 3.62, 20.452], [4.04, 8.892, 17.439], [6.389, 9.946, 19.485], [6.314, 7.566, 22.771], [1.206, 8.819, 20.719], [2.86, 3.48, 18.506], [9.372, 9.34, 19.815], [5.543, 2.514, 16.07], [0.036, 10.167, 14.992], [4.566, 7.519, 24.723], [0.05, 6.74, 18.833], [6.236, 2.601, 20.626], [2.812, 10.287, 22.976], [8.051, 3.775, 21.058], [4.665, 1.166, 21.107], [4.563, 6.152, 23.25], [4.479, 0.024, 18.885], [2.721, 6.17, 19.107], [7.494, 2.225, 18.652], [9.843, 7.736, 16.46], [4.369, 9.831, 14.609], [2.391, 9.727, 12.635], [5.2, 9.183, 16.142], [8.031, 6.437, 16.028], [6.08, 10.46, 16.917], [9.064, 0.375, 13.867], [7.831, 9.772, 14.376], [6.228, 7.75, 15.928], [8.838, 6.907, 14.123], [3.914, 2.702, 17.105], [5.396, 3.549, 12.774], [9.99, 1.418, 19.19], [10.184, 9.436, 16.612], [1.048, 9.7, 17.714], [3.518, 0.983, 17.046], [1.809, 5.748, 15.077], [6.069, 7.987, 20.496], [4.442, 3.755, 20.779], [7.986, 5.335, 18.034], [4.947, 4.479, 17.42], [0.641, 3.491, 14.209], [0.926, 9.514, 11.14], [6.722, 2.838, 14.246]]}, "structure_after_r2SCAN": {"cell_angstrom": [10.5, 10.5, 30.0], "elements": "O O Si O Si O Si O O O O Si O Si O O Si O O O O O O Si O O O O Si O O O Si Si Si O O Si O O Si O Si O O Si Si O O Si O Si Si O Si Si O O O O O O O O O O O Si O O Si Si Hf O O Hf O Hf Hf O O O O O O Hf O Hf O O O O O Hf Hf O Hf Hf O O Hf Hf O O Hf Hf Hf O O Hf O Hf O O O O O O Hf Hf O O O Hf O Hf O O O O O O O O O O O O Hf O O O Hf Hf O O O O O W Ho O W O O O W O O W O O O Ho O O O O Ho Ho", "tags": "11100011000100101010111111001111011110100100110001010000101110011011010122222211221222221121222212211121121121211122221212121121112111112112112111111111111111111111111111", "positions_angstrom": [[3.399, 2.689, 9.872], [9.51, 6.492, 11.587], [9.83, 7.449, 12.911], [10.055, 2.446, 9.002], [4.059, 4.326, 6.052], [10.076, 6.903, 7.844], [2.259, 6.492, 13.704], [6.338, 0.241, 10.829], [9.13, 8.247, 5.965], [6.52, 6.773, 7.807], [8.006, 0.011, 5.897], [5.168, 9.62, 10.744], [5.602, 4.932, 5.986], [1.937, 6.441, 5.744], [1.159, 7.739, 9.773], [5.473, 0.71, 6.634], [7.855, 4.945, 19.656], [7.048, 4.171, 8.039], [7.142, 5.388, 10.482], [9.766, 10.467, 7.75], [8.857, 0.54, 10.266], [5.617, 8.296, 9.907], [3.963, 10.444, 10.052], [2.947, 1.103, 9.513], [3.867, 5.04, 10.144], [9.758, 9.036, 12.479], [3.003, 5.303, 5.206], [2.064, 6.485, 7.369], [7.573, 1.226, 11.027], [7.361, 2.716, 10.327], [1.423, 4.269, 9.183], [2.965, 5.423, 12.755], [3.913, 1.186, 6.478], [8.554, 6.237, 10.396], [7.545, 4.097, 9.576], [4.84, 8.997, 12.175], [0.948, 7.204, 13.054], [9.46, 9.825, 6.26], [7.886, 1.482, 12.573], [7.665, 1.368, 8.092], [1.809, 9.397, 6.001], [8.183, 7.6, 9.625], [6.841, 5.403, 6.983], [6.835, 9.361, 8.01], [3.344, 7.663, 14.024], [0.092, 3.685, 9.87], [6.793, 7.977, 8.866], [0.389, 10.054, 5.476], [3.007, 0.001, 5.769], [1.267, 4.244, 15.429], [3.948, 2.685, 5.76], [3.08, 4.183, 9.07], [1.074, 7.456, 8.204], [0.328, 6.162, 5.439], [9.141, 1.09, 8.766], [9.542, 6.713, 6.317], [8.656, 1.556, 15.006], [3.537, 4.511, 7.532], [0.456, 4.411, 16.811], [2.579, 3.276, 15.704], [9.213, 4.747, 9.614], [3.166, 1.264, 7.924], [1.465, 8.93, 7.564], [0.119, 3.488, 11.453], [1.496, 0.724, 10.001], [2.218, 7.992, 5.239], [0.052, 1.234, 12.816], [3.7, 9.096, 13.333], [8.254, 5.712, 6.204], [2.369, 2.622, 12.488], [6.946, 0.243, 7.14], [0.794, 2.684, 12.766], [9.56, 8.758, 24.216], [2.556, 2.261, 22.647], [7.805, 4.665, 24.642], [7.809, 0.85, 23.127], [9.554, 2.263, 22.644], [4.307, 0.85, 23.13], [3.766, 3.899, 11.872], [4.882, 2.048, 18.628], [2.557, 7.508, 22.63], [0.808, 9.902, 24.648], [7.904, 6.38, 20.572], [7.811, 9.907, 24.648], [9.558, 4.981, 22.828], [6.059, 8.759, 24.22], [6.057, 10.235, 22.838], [0.81, 6.096, 23.11], [9.413, 4.35, 19.409], [6.254, 4.348, 19.399], [4.305, 9.906, 24.653], [2.401, 0.772, 19.326], [9.563, 7.509, 22.628], [2.559, 3.514, 24.228], [6.058, 3.517, 24.224], [7.806, 2.221, 24.599], [2.666, 2.434, 20.501], [9.556, 3.515, 24.226], [9.56, 10.235, 22.832], [5.463, 6.777, 18.748], [7.913, 0.312, 18.918], [6.614, 3.689, 17.333], [4.309, 2.219, 24.604], [4.249, 6.409, 21.018], [4.348, 5.269, 19.166], [0.808, 0.85, 23.126], [9.582, 2.644, 20.572], [0.808, 6.25, 21.031], [0.808, 7.46, 24.586], [9.757, 7.53, 20.427], [0.808, 4.659, 24.644], [0.766, 4.995, 18.758], [7.368, 4.259, 15.51], [8.78, 9.681, 17.249], [6.058, 4.982, 22.822], [7.811, 7.466, 24.581], [6.053, 2.261, 22.643], [2.56, 4.979, 22.83], [2.512, 7.455, 20.555], [7.809, 6.099, 23.108], [3.793, 8.913, 20.045], [4.31, 4.663, 24.644], [7.778, 1.15, 20.871], [2.558, 8.757, 24.218], [0.705, 1.182, 21.109], [0.606, 10.418, 19.569], [0.804, 2.216, 24.601], [0.987, 3.568, 20.323], [4.389, 9.008, 17.326], [6.181, 9.924, 19.348], [6.06, 7.512, 22.629], [0.965, 8.777, 20.616], [2.667, 3.409, 18.403], [9.114, 9.347, 19.812], [5.359, 2.496, 15.955], [-0.049, 9.988, 14.972], [4.312, 7.466, 24.581], [-0.251, 6.743, 18.733], [6.028, 2.55, 20.497], [2.558, 10.234, 22.834], [7.801, 3.733, 20.952], [4.427, 1.104, 20.949], [4.308, 6.098, 23.109], [4.245, 0.023, 18.877], [2.492, 6.142, 18.969], [7.368, 2.209, 18.479], [10.098, 7.388, 16.24], [4.535, 9.861, 14.543], [2.43, 9.782, 12.703], [5.526, 9.252, 16.003], [8.133, 6.267, 15.925], [6.493, 10.552, 16.605], [9.084, 0.324, 13.846], [7.718, 9.774, 14.003], [6.508, 7.773, 15.85], [8.865, 6.893, 14.021], [3.734, 2.654, 17.018], [5.415, 3.387, 12.7], [9.78, 1.334, 18.989], [10.272, 9.088, 16.552], [1.079, 9.483, 17.694], [3.386, 0.918, 16.991], [1.807, 5.727, 15.053], [5.828, 7.96, 20.369], [4.218, 3.707, 20.664], [7.782, 5.312, 17.934], [4.726, 4.434, 17.308], [0.499, 3.564, 14.135], [1.024, 9.468, 11.174], [6.669, 2.688, 14.235]]}, "notes_on_the_results": {"known_limit": "Where our DFT code holds a lanthanide's 4f shell in the core, it uses pslibrary's PAW files with an added f projector. That projector was set by agreement with VASP, so a repeat in VASP isn't wholly independent. "}, "run_times": ["melt and quench of 2 cells with the learned potential PET-MAD, 64 runs (170 atoms): 2,266 to 6,085 s each on 4 vCPUs (AMD EPYC, Intel Xeon).", "r²SCAN relaxation in our DFT code, 127 runs (170 atoms): 151 to 2,371 s each on 16 vCPUs (AMD EPYC, Intel Xeon).", "HSE06 single point in our DFT code, 4 runs (170 atoms): 523 to 592 s each on 16 vCPUs (AMD EPYC)."]}